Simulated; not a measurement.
{"material": "amorphous Si₆₇La₂₃Al₁₀ oxynitride with 29% N", "family": "silicate glasses and oxynitrides", "design": {"base": "Si", "second": "Al", "second_percent": 10, "third": "La", "third_percent": 23, "fourth": null, "fourth_percent": 0, "nitrogen": 29}, "nominal_atomic_percent": {"Al": 3.84, "La": 8.84, "N": 17.86, "O": 43.72, "Si": 25.74}, "method": "The learned potential PET-MAD-S 1.6 cooled 6 melts of about 101 atoms (starting temperature 3800 to 4300 K) at 83 to 95 K/ps, with its pressure corrected to DFT's, to 45% of their starting temperature, and then to 300 K in a few ps. r²SCAN+rVV10 then relaxed each glass's atoms and volume at 0 K. Springs kept the hot anions from pairing. So fast a quench leaves more disorder than a real glass has, and the composition may really crystallise or unmix. VASP then calculated the cells in r²SCAN+rVV10 at one k-point, without spin. A cell counts as relaxed if no force is over 0.15 eV/Å. A learned potential proposes how the ions follow a strain or a field, and directions in which it slides are pinned. That can leave one cell's modulus a fifth too high. The moduli are Voigt's averages, an upper bound. Neighbours are counted within 1.32 times the cation's usual distance to its three nearest anions, and their means are over the cations. The mean bond length averages each kind of bond's median. The formation energy is from the elements' crystals and molecules, whose runs had their own cutoff and k-meshes, with no correction. ε∞ and the Born charges are plain r²SCAN's. The spectrum is VASP's r²SCAN+U, with a U of 3 eV on La's 4f shell, in Dudarev's form. It is of independent electrons on a 2×2×2 mesh, with the empty bands raised by HSE06's shift from r²SCAN+U's levels. Tauc's line is fitted where α is 30,000 to 200,000 per cm, and no gap is given where it ends well below the cells' lowest transitions. The index is at 633 nm, from ε∞ in a finite field, with that spectrum's dispersion.", "check_against_measurements": {"summary": "Against measurements on dense films and bulk glasses of oxides and oxynitrides, this method's mean error, and its root-mean-square error in a change, were: density 1% low and 5% (45 cases); Young's modulus 18% low and 21% (29 cases); index 1% high and 3% (34 cases); dielectric constant κ 3% low and 37% (76 cases); Tauc gap 13% low and 23% (31 cases, and 1 with no value). Over amorphous materials of all sorts, they were 1% high and 2% for 50 bond lengths, and 1% high and 13% for 53 coordination numbers. No formation energy or thermal conductivity was compared. Those cases had no U on La, so the Tauc gap and the index with it haven't been compared with measurements.", "properties": {"density": {"bar": "met", "least_change_taken_as_resolved": "12%"}, "Young's modulus": {"bar": "missed, with an error in a change of 21% (23% among films), against a bar of 11% and 64% for predicting no change", "least_change_taken_as_resolved": "26%"}, "refractive index": {"bar": "missed, with an error in a change of 4.1% among films, against a bar of 3.5% and 19% for predicting no change", "least_change_taken_as_resolved": "7%"}, "dielectric constant κ": {"bar": "missed, with an error in a change of 37% (45% among films), against a bar of 15% and 90% for predicting no change", "least_change_taken_as_resolved": "57%"}, "Tauc gap": {"bar": "missed, with an error in a change of 23%, against a bar of 9% and 39% for predicting no change", "least_change_taken_as_resolved": "26%"}, "mean bond length": {"bar": "missed, with an error in a change of 2.7% among films, against a bar of 2% and 22% for predicting no change", "least_change_taken_as_resolved": "4%"}, "mean coordination number": {"bar": "missed, with an error in a change of 13% (15% among films), against a bar of 10% and 69% for predicting no change", "least_change_taken_as_resolved": "17%"}}}, "density_g_per_cm3": {"mean": 3.714, "standard_error": 0.047, "cells": 6}, "youngs_modulus_gpa": {"mean": 108.498, "standard_error": 4.826, "cells": 6}, "refractive_index": {"mean": 1.814, "standard_error": 0.007, "cells": 4}, "static_dielectric_constant": {"mean": 10.62, "standard_error": 0.364, "cells": 4}, "tauc_gap_ev": {"mean": 4.92, "standard_error": 0.096, "cells": 4}, "mean_coordination": {"mean": 4.75, "standard_error": 0.049, "cells": 6}, "mean_bond_length_angstrom": {"mean": 1.994, "standard_error": 0.012, "cells": 6}, "formation_energy_ev_per_atom": {"mean": -2.6, "standard_error": 0.012, "cells": 6}, "reuss_lower_bound_on_youngs_modulus_gpa": 101.536, "neighbours": {"Al": {"N": {"number": 1.348, "median_distance_angstrom": 1.859}, "O": {"number": 3.0, "median_distance_angstrom": 1.797}}, "La": {"N": {"number": 1.66, "median_distance_angstrom": 2.581}, "O": {"number": 5.491, "median_distance_angstrom": 2.578}}, "N": {"Al": {"number": 0.287, "median_distance_angstrom": 1.859}, "La": {"number": 0.815, "median_distance_angstrom": 2.581}, "Si": {"number": 2.204, "median_distance_angstrom": 1.709}}, "O": {"Al": {"number": 0.261, "median_distance_angstrom": 1.797}, "La": {"number": 1.102, "median_distance_angstrom": 2.578}, "Si": {"number": 1.458, "median_distance_angstrom": 1.641}}, "Si": {"N": {"number": 1.526, "median_distance_angstrom": 1.709}, "O": {"number": 2.468, "median_distance_angstrom": 1.641}}}, "spectrum": {"note": "Near and below the gap it includes the defect states that so fast a quench leaves.", "photon_energy_ev": [3.9, 4.4, 4.9, 5.4, 5.9, 6.4, 6.9, 7.4, 7.9], "epsilon_2": [0.0, 0.004, 0.025, 0.139, 0.379, 0.699, 1.223, 1.726, 2.218]}, "notes_on_the_results": {"remarks": ["HSE06's highest filled and lowest empty levels at Γ, which may be a defect's, lie 4.66, 4.64, 3.96, 4.85 eV apart in the cells. It puts the six levels on each side of the gap 0.99 eV further apart, on average, than r²SCAN+U does.", "Tauc's line is fitted to the cells' mean r²SCAN+U spectrum of independent electrons, raised by that much, where α is 30,000 to 200,000 cm⁻¹. α first reaches 10,000 cm⁻¹ at 5.10 eV and 100,000 cm⁻¹ at 6.40 eV.", "The cells' own indices are 1.800, 1.802, 1.825, 1.827, and those cells' mean density is 3.755 g/cm³."]}, "run_times": ["melt and quench on the learned potential PET-MAD-S 1.6 (with VASP's single points, to correct its pressure), 6 runs (99 to 104 atoms): 6,233 to 8,960 s each on 4 vCPUs (AMD EPYC).", "r²SCAN+rVV10 relaxation in VASP, 6 runs (99 to 104 atoms): 308 to 1,253 s each on 16 vCPUs (AMD EPYC, Intel Xeon).", "r²SCAN response to a field in VASP, 4 runs (99 to 104 atoms): 1,102 to 2,530 s each on 16 vCPUs (AMD EPYC, Intel Xeon).", "r²SCAN+rVV10 force constants in VASP, 4 runs (99 to 104 atoms): 581 to 986 s each on 16 vCPUs (AMD EPYC, Intel Xeon).", "r²SCAN+rVV10 elastic constants in VASP, 6 runs (99 to 104 atoms): 805 to 1,287 s each on 16 vCPUs (AMD EPYC, Intel Xeon).", "HSE06 levels in VASP, 4 runs (99 to 104 atoms): 145 to 332 s each on 16 vCPUs (AMD EPYC, Intel Xeon).", "r²SCAN response to a field in VASP (again, by damped steps, as the Born charges had missed their sum rule) (104 atoms): 3,522 s on 16 vCPUs (AMD EPYC).", "r²SCAN+U levels in VASP, 4 runs (99 to 104 atoms): 149 to 270 s each on 4 vCPUs (AMD EPYC).", "r²SCAN+U optical spectrum in VASP, 4 runs (99 to 104 atoms): 647 to 1,113 s each on 16 vCPUs (AMD EPYC, Intel Xeon)."]}